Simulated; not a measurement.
{"formula": "MnPt3Zn2", "space_group": "P4/mmm", "property": "orbital make-up of the electronic states", "method": {"name": "r²SCAN, with Löwdin's projections of the states", "program": "our DFT code", "known_error": "In our tests on 61 crystals, our DFT code and VASP agreed within 0.05 eV on a centre and 1 point on a share nine times in ten, but another choice of orbitals often changes a share by 10 to 60% of itself, and typically moves a centre by 0.1 eV, or by 0.3 for an early metal's d and 0.7 for a metal's p."}, "notes": ["Our DFT code projects the states on free atoms' orbitals, made orthogonal by Löwdin's method, and our own script averages over energy, so counts and shares are approximate.", "A shell's centre is the mean energy of the middle 80% of its filled states, over all its element's atoms, and its marks are the means around their 10% and 90% points. Its count includes its share of the bonds, so a formally empty shell has one too.", "In our tests against measurement (in arXiv:1505.05245 and arXiv:2007.11150), r²SCAN put the d states of Zn and Cd 1.6 to 3.2 eV too high.", "Energies are from the Fermi level, and states are counted down to −12 eV, or −17 for Zn 3d. A shell may have gaps between its marks, so its centre is a mean and needn't be a level. Weight in a distant band can pull a mark far out, and the centre too.", "Densities of states are of both spins, and are converged to about 5%, except beside narrow peaks and in dips. Those at the Fermi level are averaged over about 0.1 eV, so beside a steep edge they take in its tail.", "These states are calculated without spin–orbit coupling, which would split Pt 5d.", "The remaining notes are on the crystal's structure and ground state.", "r²SCAN can give a metal moments that are too large, or that the real one lacks, and can choose the wrong order."], "caution": "Some of these results are doubtful; see the notes after them.", "structure": {"cell": {"a": 2.858, "c": 10.532}, "sites": [["Mn", "1a", 0, 0, 0], ["Pt", "1d", 0.5, 0.5, 0.5], ["Pt", "2h", 0.5, 0.5, 0.172], ["Zn", "2g", 0, 0, 0.3363]], "relaxed_in": "r²SCAN", "starting_structure": "a calculated one from the Alexandria database"}, "values": {"filled_shells": {"Mn 3d": {"electrons_per_atom": 5.5, "centre_eV": -3.35, "lower_mark_eV": -5.2, "upper_mark_eV": -1.4}, "Pt 5d": {"electrons_per_atom": 9.3, "centre_eV": -3.53, "lower_mark_eV": -6.0, "upper_mark_eV": -1.6}, "Zn 3d": {"electrons_per_atom": 10.0, "centre_eV": -7.48, "lower_mark_eV": -7.9, "upper_mark_eV": -6.3}}, "states_at_the_fermi_level_per_eV_per_atom": 0.23, "mean_states_per_eV_per_atom_in_ranges_from_the_fermi_level": {"−1.5 to 0 eV": 0.45, "−0.3 to 0 eV": 0.23, "0 to 0.3 eV": 0.22, "0 to 1.5 eV": 0.33}, "shares_at_the_fermi_level_percent": {"Pt 5d": 33, "Mn 3d": 14, "Zn 3d": 1, "the rest": 52}, "states_at_the_fermi_level_per_eV_per_atom_of_its_element": {"Mn 3d": 0.2, "Pt 5d": 0.15, "Zn 3d": 0.008}}, "ground_state": {"method": "r²SCAN", "program": "our DFT code", "energy_above_hull_meV_per_atom": 2, "magnetic_order": "antiferromagnetic"}, "notes_on_the_results": {"notes": ["Within 1.5 eV of the Fermi level the density of states, per eV and atom and averaged over about 0.1 eV, is highest (0.87) at −1.30 eV. Within 1.5 eV of the Fermi level it is lowest (0.18) at −0.40 eV.", "The rest of the states lies in shells that aren't named, such as most elements' outer s, or in no orbital, as between the atoms. At the Fermi level it is so large that the named shells are a poor description. Most metals' empty p shells aren't projected on, so their neighbours' counts and shares take in part of that weight."]}, "run_times": {"this_property": ["Our DFT code, r²SCAN single point with density of states (12 atoms, 324 k-points, 1,792-point k-mesh for the density of states, spin-polarised): 30 s on 16 vCPUs (AMD EPYC)."]}}